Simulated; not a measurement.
{"material": "amorphous Hf₀.₉Si₀.₁O₂ on InP", "family": "amorphous insulators on silicon, germanium and other cubic channels", "design": {"channel": "InP", "host": "Hf", "guest": "Si", "share": 0.1, "nitrogen": 0}, "what": "band alignment of amorphous Hf₀.₉Si₀.₁O₂ and InP(001), as the mean of 10 stacks", "method": "A stack is periodic, with two abrupt interfaces on InP(001), and has no native oxide, interlayer, hydrogen or fixed charge. Both of the channel's faces end in In. The insulator has just enough extra anions to take the electrons of the faces' cut bonds. The insulator was melted and quenched between the faces by the learned potential PET-MAD, with every mass set to 25 u, under restraints that keep the channel whole, its back bonds free of anions, the anions apart and the film unpolarised. Then r²SCAN relaxed it for up to about eight steps at one k-point, with the channel's inner planes held, and lined up the two sides by the potentials at their atoms. The insulator's edges are medians over 6 cells of the glass alone, which PET-MAD quenched and r²SCAN relaxed. They are from PBE0 with 1/ε∞ of exact exchange, in one snapshot of PET-MAD's zero-point and 300 K vibrations. The channel's edges are HSE06's at r²SCAN's lattice, with the valence edge raised as spin–orbit coupling raises r²SCAN's. The code is our DFT code, but for the channel's lattice and spin–orbit shift and the glass's ε∞, which are VASP's. The optical permittivity is from r²SCAN in VASP.", "check_against_measurements": {"summary": "This method failed its check, against internal photoemission from one group on 12 channels and photoemission from seven groups on silicon. Between channels, a change in the insulator's conduction edge over the channel's valence edge was 0.68 eV off (root mean square), where 0.5 was allowed and predicting no change gives 0.70. A change of insulator was 0.69 eV off for electrons, against 0.64, and 0.87 for holes, against 0.92. Without silica, both were about twice as far off as predicting no change. Against internal photoemission, the conduction edges of insulators other than silica lay 0.5 eV too low on silicon, on average, and 0.5 eV too high on germanium. Barriers for holes were 0.7 eV too high on average, and Al₂O₃'s and HfO₂'s on silicon 0.9 to 2.3 eV too high. Nine of the alloy channels weren't compared, SiGe among them. The channel's gap, which the barrier for electrons subtracts, is unchecked, as are the density, the permittivity and the bonds.", "properties": {}}, "caveats": ["The potential feels no long-range field, and it sets where the ions near the interface end up, and so the interface's dipole. Melting eight pairs again in r²SCAN moved their mean barriers by up to 0.7 eV, and the standard errors leave that out.", "A stack has a gap if r²SCAN gives it over 0.3 eV at its one k-point. The others are averaged in, and the mean is unsound if they are the majority.", "By our own rule, a cell is partly crystallised if its cations' strongest Bragg peak is over half a perfect crystal's. Glassy ones have 0.15 to 0.4 of it, and some lie between.", "The hybrid's gaps of these glasses can miss those of real films by about 2 eV either way. Silica's is 9.9 eV against a measured 8.9 (Afanas'ev and Stesmans, 2000)."], "percent_of_stacks_with_a_gap": 100.0, "channel_gap_ev": 1.329, "values": {"electron_barrier_ev": 2.869, "hole_barrier_ev": 2.281, "insulator_gap_ev": 6.478, "density_g_cm3": 8.129, "optical_permittivity": 3.819}, "standard_errors_of_sampling": {"electron_barrier_ev": 0.126, "hole_barrier_ev": 0.096, "insulator_gap_ev": 0.126, "density_g_cm3": 0.129, "optical_permittivity": 0.066}, "standard_deviation_between_stacks_ev": 0.232, "with_the_glass_edges_from": {"r2scan": {"electron_barrier_ev": 2.2, "hole_barrier_ev": 1.237}, "hse06": {"electron_barrier_ev": 2.605, "hole_barrier_ev": 1.934}, "dielectric_dependent_pbe0_at_rest": {"electron_barrier_ev": 2.983, "hole_barrier_ev": 2.408}}, "partly_crystallised_but_counted_with_the_rest": {"stacks": "0 of 10", "cells_of_the_glass": "0 of 6"}, "definitions": "The barrier for holes is the channel's valence edge less the insulator's, and that for electrons is the insulator's conduction edge less the channel's. By our own rule, the glass's valence edge passes over one filled level for every 20 anions, which in oxides usually puts it 0.2 to 0.7 eV under the highest, and with nitrogen can put it further. Its conduction edge passes over up to as many empty levels that are spread over fewer than ten atoms.", "run_times": ["r²SCAN and HSE06 on the channel's crystal in our DFT code (8 atoms): 28 s on 16 vCPUs (AMD EPYC).", "melt, quench and vibrations of the glass with PET-MAD, 6 runs (99 atoms): 1,576 to 2,757 s each on 4 vCPUs (AMD EPYC).", "r²SCAN relaxation of the glass in our DFT code, 6 runs (99 atoms): 158 to 299 s each on 16 vCPUs (AMD EPYC, Intel Xeon).", "levels of the glass in our DFT code, once with HSE06 and twice with dielectric-dependent PBE0, 6 runs (99 atoms): 419 to 753 s each on 16 vCPUs (AMD EPYC, Intel Xeon).", "melt and quench of the insulator on the channel with PET-MAD, 10 runs (241 atoms): 789 to 1,068 s each on 16 vCPUs (AMD EPYC, Intel Xeon).", "r²SCAN relaxation of the stack in our DFT code, 10 runs (241 atoms): 368 to 852 s each on 16 vCPUs (AMD EPYC, Intel Xeon)."]}